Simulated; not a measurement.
{"formula": "SrPdVO5", "space_group": "P-1", "property": "altermagnetism and spin splitting", "method": {"name": "r²SCAN", "program": "dft", "known_error": "Its classing of a given order agreed with a second analysis for all 137 antiferromagnets in our tests, so it is as sure as the calculated order and structure."}, "notes": ["The remaining notes are on the crystal's structure and ground state.", "r²SCAN can choose the wrong magnetic order, or give one to a crystal that really has none."], "caution": "The crystal's structure or ground state is in some doubt; see the notes after the results.", "structure": {"cell": {"a": 5.821, "b": 6.175, "c": 7.053, "alpha": 107.26, "beta": 97.96, "gamma": 111.49}, "sites": [["Sr", "2i", 0.3467, 0.6828, 0.2273], ["Pd", "1a", 0, 0, 0], ["Pd", "1b", 0, 0, 0.5], ["V", "2i", 0.3308, 0.661, 0.7399], ["O", "2i", 0.0578, 0.9042, 0.2374], ["O", "2i", 0.0991, 0.6717, 0.865], ["O", "2i", 0.2588, 0.3626, 0.576], ["O", "2i", 0.3739, 0.8514, 0.6096], ["O", "2i", 0.391, 0.255, 0.0688]], "relaxed_in": "r²SCAN", "starting_structure": "a calculated one from the Alexandria database"}, "values": {"is_altermagnet": false, "largest_spin_moment_within_a_sphere_μB": 0.59, "best_other_order_less_best_altermagnet_meV_per_magnetic_atom": -145}, "ground_state": {"method": "r²SCAN", "program": "dft", "energy_above_hull_meV_per_atom": 78, "magnetic_order": "antiferromagnetic"}, "notes_on_the_results": {"notes": ["In the calculated order, spins are parallel out to 5.82 Å, and opposed in all of the Pd1–Pd1 pairs at 6.17 Å and in all at 6.76 Å. That leaves out the Pd atoms with smaller moments. An element's sites are numbered as they come in the structure. The real crystal's pattern can be another.", "It isn't an altermagnet, since a translation takes one spin's atoms to the other's, which makes the two spins' bands the same at every k-point. Of the orders that were searched, the best altermagnet lies 145 meV per magnetic atom higher. That compares the best order of each sort on the structure and k-points of the search's rougher runs, and so leaves out what each gains by relaxing.", "The remaining notes are on the crystal's structure and ground state.", "The crystal's relaxation began in space group C2/c with 16 atoms in the primitive cell, and didn't keep that symmetry.", "Against the structure on which the magnetic orders were first compared, the lowest one's relaxation strains the crystal by up to 5.7% and shifts atoms by up to 0.29 Å.", "Without a U, the gap in r²SCAN of a compound with moments on an open d shell can be several times too narrow."]}}